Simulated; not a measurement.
{"material": "GaN with La on 8.33% of the cation sites, as a (0001) film at -2% biaxial strain", "series": ["GaN with 4 X on cation sites, in a cell of 48 formula units, as a film at -2% strain: the element X changes", "Wurtzites with 4 La on cation sites, in a cell of 48 formula units, as a film at -2% strain: the host changes", "GaN with 4 La on cation sites, in a cell of 48 formula units, as a film: the strain changes", "GaN with n La on cation sites, in a cell of 48 formula units, as a film at -2% strain: the number n changes"], "method": "Plane-wave PAW DFT in our DFT code, with static nuclei, in a neutral periodic cell of 48 formula units, Ga44La4N48. Structures were searched with the learned potential PET-MAD, which also proposed the steps, and relaxed on r²SCAN+rVV10's forces at the k-point (¼, ¼, ¼). Values in r²SCAN, PBEsol and LDA are each relaxed again in that functional, on its own lattice, and HSE06's are single points on the r²SCAN+rVV10 structures. Energies, gaps and charges are taken on four k-points that include Γ, after a search for lower electronic states, which also tries spin in the main method, and in the others if the gap is narrow. A gap is between the last filled and the first empty level there, a defect's included. The smooth cutoff is centred at 570 eV, or 510 eV in HSE06. The film is a bulk cell with no surfaces, whose plane is held at this strain from the same composition's stress-free wurtzite phase (positive is tensile). Its height is free. The cations are in one fixed quasi-random arrangement. Coordinations are Hoppe's effective ones, with their weighted bond lengths. The dopants' and vacancies' sites aren't searched again in the reversed state, so it can differ in energy. Uniform reversal is a climbing elastic band on which the columns of atoms along c are held in step. The atoms are otherwise free. A barrier is its top over the starting state. That top wasn't tested for a second unstable direction, so a lower way may lie beside it. The polarisation is half the charge that a reversal moves along c, by Berry phases. Those phases, and the images' and the reversed state's energies, are at (¼, ¼, ¼). The steepest slope is the field along c at which the band's own path would run downhill throughout. Nothing is relaxed in a field, so it only estimates the intrinsic coercive field. Real films switch by nuclei and moving walls, at lower fields. The free path holds no atoms, and its barrier depends on the cell's size. It was searched with PET-MAD, on which its way between the saddles rests. The other methods have only the saddle that is highest in the main one.", "known_errors": ["The checks against measurements give mean differences, for r²SCAN+rVV10 unless another method is named. Our marks were set beforehand. A value's is in brackets, and changes between compositions or stresses have to be within 50% of their size, with 80% going the right way.", "The polarisation, against the remanent one of AlScN, AlBN, AlYN, AlGdN, GaScN and ZnMgO films: 7% off on 15 values (mark 10%); the changes are 37% off; 6 of 6 go the right way. This met our marks.", "The steepest slope of a uniform reversal's energy against its polarisation, in stress-free cells, against alloy films' coercive fields: 4.0 times as large on 9 values (mark 50%). This missed our marks. In clamped AlScN it's 6 times. Films switch by nuclei and moving walls.", "That slope's relative changes, against those of coercive fields: the changes are 39% off; 12 of 14 go the right way. This met our marks.", "Barriers have no measured values. Other dopants weren't checked, nor the effects of vacancies.", "VASP's r²SCAN+rVV10 differs by 1% on 6 barriers (of 228 meV per formula unit on average).", "In undoped crystals, on 24 barriers (of 409 meV per formula unit on average), the differences from the RPA are 3% for r²SCAN+rVV10, 4% for r²SCAN, 8% for PBEsol, 4% for LDA and 2% for HSE06.", "The free path is searched twice, the second time harder, and the lower sound one is kept. ", "Our DFT code warns that the Berry phases' mesh is coarse, but 2×2×4 k-points changed 7 polarisations by 0.2% at most.", "Another quasi-random arrangement of the dopants changed 12 uniform barriers by 4% on average, and 19 meV per formula unit at most."], "starting_state": {"r²SCAN+rVV10": {"a_A": 3.183, "c_A": 5.316, "c_over_a": 1.67, "mean_u": 0.3728, "least_and_most_buckling_of_a_column_A": [0.48, 0.76], "volume_per_cation_site_A3": 23.33, "by_element": {"Ga": {"coordination": 4.0, "bond_A": 1.938, "bader_charge_e": 1.65}, "La": {"coordination": 4.0, "bond_A": 2.304, "bader_charge_e": 1.84}, "N": {"coordination": 3.8, "bond_A": 1.943, "bader_charge_e": -1.67}}, "mean_stress_in_the_plane_GPa": -7.9}, "gap_eV": {"r²SCAN+rVV10": 1.95, "HSE06": 2.87}}, "uniform_reversal": {"by the layered hexagonal structure": {"motion": "Each buckled layer flattens, and buckles the other way.", "barrier_meV_per_formula_unit": {"r²SCAN+rVV10": 552.6, "r²SCAN": 526.8, "PBEsol": 522.4, "LDA": 553.0, "HSE06": 533.6}, "polarisation_uC_per_cm2": {"r²SCAN+rVV10": 135.1, "r²SCAN": 134.2, "PBEsol": 134.6, "LDA": 137.6}, "reversed_state's_energy_meV_per_formula_unit": {"r²SCAN+rVV10": 0.8, "r²SCAN": 0.8, "PBEsol": 0.9, "LDA": 0.9}, "no_field": "In r²SCAN+rVV10, r²SCAN, PBEsol and LDA the band takes another way, or is too irregular for one.", "r²SCAN+rVV10": {"anions'_mean_travel_against_the_cations_A": 1.352, "effective_charge_of_an_anion_over_that_travel_e": -2.91, "images": {"charge_switched_uC_per_cm2": [0.0, 2.3, 17.4, 40.3, 64.1, 87.6, 111.6, 136.3, 162.7, 188.9, 214.6, 239.3, 260.2, 269.7, 270.2], "energy_meV_per_formula_unit": [0.0, 21.3, 131.1, 294.8, 427.0, 506.0, 543.3, 553.4, 539.0, 483.5, 377.9, 232.9, 90.3, 16.6, 0.8], "largest_force_left_eV_per_A": 0.07}}, "top": {"r²SCAN+rVV10": {"a_A": 3.183, "c_A": 5.824, "c_over_a": 1.83, "mean_u": 0.5033, "least_and_most_buckling_of_a_column_A": [-0.04, 0.0], "volume_per_cation_site_A3": 25.56, "by_element": {"Ga": {"coordination": 3.2, "bond_A": 1.863, "bader_charge_e": 1.63}, "La": {"coordination": 3.5, "bond_A": 2.309, "bader_charge_e": 1.88}, "N": {"coordination": 3.0, "bond_A": 1.863, "bader_charge_e": -1.65}}, "mean_stress_in_the_plane_GPa": -10.7}, "gap_eV": {"r²SCAN+rVV10": 1.48, "HSE06": 2.27}}}}, "lowest_free_path_found": {"search": "PET-MAD relaxed 10 paths, towards 1 reversed state. The one that was kept, by its r²SCAN+rVV10 top, began as the route by the layered hexagonal structure, taken by single columns. It has 22 high summits in PET-MAD, of which r²SCAN+rVV10 refined 1.", "barrier_meV_per_formula_unit": {"r²SCAN+rVV10": 93.7, "r²SCAN": 87.2, "PBEsol": 87.4, "LDA": 94.0, "HSE06": 84.8}, "r²SCAN+rVV10": {"barrier_eV_per_cell": 4.5, "barrier_over_the_lowest_uniform_one": 0.17, "columns_at_the_top": {"under a fifth of the way": 13, "on their way": 1, "over four fifths of the way": 10}}, "top": {"r²SCAN+rVV10": {"a_A": 3.183, "c_A": 5.44, "c_over_a": 1.709, "mean_u": 0.4776, "least_and_most_buckling_of_a_column_A": [-0.81, 0.82], "volume_per_cation_site_A3": 23.87, "by_element": {"Ga": {"coordination": 3.9, "bond_A": 1.931, "bader_charge_e": 1.66}, "La": {"coordination": 4.1, "bond_A": 2.327, "bader_charge_e": 1.86}, "N": {"coordination": 3.7, "bond_A": 1.936, "bader_charge_e": -1.67}}, "mean_stress_in_the_plane_GPa": -8.3}, "gap_eV": {"r²SCAN+rVV10": 1.89, "HSE06": 2.81}}}, "changes": {"from": "GaN with La on 8.33% of the cation sites, as a (0001) film at 0% biaxial strain", "the barrier to uniform reversal by the layered hexagonal structure, in meV per formula unit": {"r²SCAN+rVV10": 44.8, "r²SCAN": 34.1, "PBEsol": 42.2, "LDA": 46.1, "HSE06": 32.6, "methods_agree_on_the_sign": "yes"}, "the barrier on the lowest free path found, in meV per formula unit": {"r²SCAN+rVV10": 5.4, "r²SCAN": 5.2, "PBEsol": 4.6, "LDA": 5.0, "HSE06": 5.2, "methods_agree_on_the_sign": "yes"}, "the polarisation that reverses by the layered hexagonal structure, in μC/cm²": {"r²SCAN+rVV10": 8.6, "r²SCAN": 8.4, "PBEsol": 8.6, "LDA": 9.0, "methods_agree_on_the_sign": "yes"}}, "r²SCAN+rVV10_structure_at_the_top_by_the_layered_hexagonal_structure": {"cell_A": [[9.55, 0.0, 0.0], [0.0, 11.028, 0.0], [0.0, 0.0, 11.648]], "fractional_positions": {"Ga": "0.9990 0.9953 0.9536; 0.1647 0.2501 0.9776; 0.9996 0.1680 0.2032; 0.1660 0.4270 0.1700; 0.9852 0.0042 0.4841; 0.1463 0.2609 0.4505; 0.0040 0.1678 0.7519; 0.1740 0.4143 0.7218; 0.0068 0.5001 0.9433; 0.1628 0.7478 0.9691; 0.0007 0.6697 0.2150; 0.1630 0.9174 0.1819; 0.9836 0.5006 0.4922; 0.1499 0.7560 0.4526; 0.0042 0.6649 0.7355; 0.1678 0.9145 0.7335; 0.3353 0.9946 0.9660; 0.5045 0.2469 0.9929; 0.3271 0.1650 0.1789; 0.5052 0.4088 0.2044; 0.5188 0.2487 0.4280; 0.3314 0.1617 0.7593; 0.3406 0.4937 0.9529; 0.5000 0.7475 0.9446; 0.3293 0.6680 0.1637; 0.4924 0.9274 0.2213; 0.5040 0.7545 0.4749; 0.3310 0.6613 0.7308; 0.4945 0.9115 0.7329; 0.6677 0.9920 0.9339; 0.8348 0.2458 0.9509; 0.6743 0.1606 0.2052; 0.8417 0.4058 0.2006; 0.6666 0.0069 0.5411; 0.8325 0.2503 0.5202; 0.6664 0.1630 0.7621; 0.8370 0.4177 0.7661; 0.6691 0.4948 0.9816; 0.8311 0.7465 0.9588; 0.8431 0.9240 0.2463; 0.6894 0.4986 0.4381; 0.8323 0.7483 0.5184; 0.6689 0.6626 0.7367; 0.8410 0.9135 0.7211", "La": "0.3276 0.0129 0.4726; 0.5358 0.3954 0.6490; 0.3245 0.4988 0.4308; 0.6634 0.6712 0.2154", "N": "0.9941 0.0046 0.1854; 0.1619 0.2543 0.1751; 0.0029 0.1674 0.5099; 0.1090 0.4156 0.4090; 0.0047 0.9978 0.7560; 0.1707 0.2533 0.7556; 0.0009 0.1642 0.9484; 0.1710 0.4202 0.9881; 0.9926 0.5068 0.1836; 0.1591 0.7480 0.1714; 0.0064 0.6639 0.5167; 0.1276 0.9164 0.4290; 0.0112 0.4961 0.7549; 0.1714 0.7512 0.7537; 0.9961 0.6680 0.9371; 0.1683 0.9173 0.9909; 0.3228 0.0075 0.2325; 0.5038 0.2387 0.1703; 0.3346 0.2288 0.4669; 0.5472 0.4071 0.3789; 0.3275 0.0012 0.7088; 0.4980 0.2365 0.7519; 0.3329 0.1610 0.9748; 0.4993 0.4120 0.9737; 0.3370 0.5040 0.2134; 0.4754 0.7769 0.1647; 0.3314 0.7060 0.4281; 0.5168 0.9047 0.5346; 0.3251 0.5049 0.6771; 0.4993 0.7408 0.7581; 0.3325 0.6602 0.9721; 0.4951 0.9173 0.9226; 0.6663 0.9979 0.2445; 0.8359 0.2450 0.2449; 0.6579 0.1727 0.5095; 0.8186 0.4194 0.5252; 0.6700 0.9967 0.7343; 0.8318 0.2487 0.7298; 0.6705 0.1590 0.9614; 0.8391 0.4115 0.9448; 0.6759 0.4718 0.1554; 0.8626 0.7632 0.2775; 0.6670 0.6618 0.4684; 0.8313 0.9197 0.5270; 0.6717 0.5032 0.7659; 0.8329 0.7443 0.7025; 0.6669 0.6679 0.9848; 0.8328 0.9099 0.9439"}}, "run_times": ["one route's r²SCAN+rVV10 relaxations and elastic bands in our DFT code, with starts and steps from PET-MAD (96 atoms): 1,158 s on 8 vCPUs (Intel Xeon).", "a search for paths with PET-MAD, and its r²SCAN+rVV10 saddles in our DFT code, 2 runs (96 atoms): 2,081 to 3,929 s each on 16 vCPUs (AMD EPYC, Intel Xeon).", "r²SCAN+rVV10 single points in our DFT code, with a search for lower electronic states and Bader charges (96 atoms): 1,502 s on 8 vCPUs (Intel Xeon).", "the phases, bands and saddle relaxed again in r²SCAN, in our DFT code, with steps from PET-MAD (96 atoms): 1,600 s on 8 vCPUs (Intel Xeon).", "r²SCAN single points in our DFT code, with a search for lower electronic states (96 atoms): 89 s on 8 vCPUs (AMD EPYC).", "the phases, bands and saddle relaxed again in PBEsol, in our DFT code, with steps from PET-MAD (96 atoms): 2,794 s on 8 vCPUs (Intel Xeon).", "PBEsol single points in our DFT code, with a search for lower electronic states (96 atoms): 66 s on 8 vCPUs (AMD EPYC).", "the phases, bands and saddle relaxed again in LDA, in our DFT code, with steps from PET-MAD (96 atoms): 514 s on 8 vCPUs (AMD EPYC).", "LDA single points in our DFT code, with a search for lower electronic states (96 atoms): 95 s on 8 vCPUs (Intel Xeon).", "HSE06 single points in our DFT code, with a search for lower electronic states (96 atoms): 1,232 s on 16 vCPUs (Intel Xeon).", "r²SCAN+rVV10 single points in our DFT code, with a search for lower electronic states and Berry phases (96 atoms): 298 s on 8 vCPUs (AMD EPYC).", "r²SCAN single points in our DFT code, with a search for lower electronic states and Berry phases (96 atoms): 396 s on 8 vCPUs (Intel Xeon).", "PBEsol single points in our DFT code, with a search for lower electronic states and Berry phases (96 atoms): 640 s on 8 vCPUs (Intel Xeon).", "LDA single points in our DFT code, with a search for lower electronic states and Berry phases (96 atoms): 206 s on 8 vCPUs (Intel Xeon)."]}